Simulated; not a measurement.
{"formula": "LaMg", "space_group": "Pm-3m", "property": "relaxed structure and ground state", "method": {"name": "vdW-DF2", "program": "VASP 6.6.1", "in_general": "The crystal is relaxed with density functional theory in VASP, a plane-wave PAW code, using vdW-DF2, a nonlocal van der Waals functional, with spin. DFT starts from a learned potential's guess (PET-MAD or PET-OMat) where that lies near the starting structure, and from the starting structure too where the guess goes far. A few collinear magnetic orders are tried wherever a moment survives, and the relaxation keeps the starting symmetry unless such an order lowers it. All this is at 0 K, for perfectly ordered crystals, without zero-point energy, spin–orbit coupling or a Hubbard U. VASP gives the energies, forces and stresses, and our own optimiser moves the atoms and the cell, with the stress corrected for the finite cutoff."}, "structure": {"cell": {"a": 4.028}, "sites": [["La", "1a", 0, 0, 0], ["Mg", "1b", 0.5, 0.5, 0.5]], "relaxed_in": "vdW-DF2", "starting_structure": "a measured one from the Crystallography Open Database", "before_relaxation": {"space_group": "Pm-3m", "cell": {"a": 3.97}, "sites": [["La", "1a", 0, 0, 0], ["Mg", "1b", 0.5, 0.5, 0.5]]}}, "values": {"volume_Å3_per_atom": 32.67, "density_g_per_cm3": 4.15, "formation_energy_eV_per_atom": -0.135, "band_gap_eV": 0.0, "magnetic_order": "none"}, "measured": ["Measured at an unlisted temperature: a = 3.970 Å (Iandelli and Palenzona, Journal of the Less-Common Metals 9, 1, 1965; COD 1523871). The relaxed volume is 4.5% larger."], "notes_on_the_results": {"notes": ["Relaxed LaMg: space group Pm-3m, 2 atoms in the primitive cell, 32.67 Å³ per atom, 4.15 g/cm³", "Neighbours: La has 8 Mg at 3.49 Å and 6 La at 4.03 Å. Mg has 8 La at 3.49 Å [cube].", "Formation energy: −0.135 eV per atom, from double hcp La (space group P6_3/mmc) and hcp Mg (space group P6_3/mmc).", "Magnetism: no moments. No lower state came from starting with parallel spins.", "Band gap (vdW-DF2): none, so it is a metal. The density of states at the Fermi level, averaged over about 0.1 eV, is 1.19 per eV per atom."]}, "run_times": {"this_calculation": ["VASP, vdW-DF2 single point, 3 runs (2 atoms, light settings): from 12 s (686 k-points) to 18 s (686 k-points, spin-polarised) on 16 vCPUs, summing to 43 s.", "The learned potential PET-OMat, finite-difference Hessian to precondition DFT's relaxation, 2 runs (2 atoms): 12 to 15 s each on 4 vCPUs (AMD EPYC).", "VASP, vdW-DF2 relaxation, 2 runs (2 atoms, 3 steps): 36 s (686 k-points) and 44 s (13×13×13 k-mesh) on 16 vCPUs (AMD EPYC).", "VASP, vdW-DF2 single point with band energies (2 atoms, 686 k-points, bands at 78 k-points): 17 s on 16 vCPUs (AMD EPYC).", "Together these used 39 vCPU-minutes."]}}